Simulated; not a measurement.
{"formula": "Ni12Pt3Cu", "space_group": "P4/mmm", "property": "relaxed structure and formation energy", "method": {"name": "r²SCAN", "program": "dft", "known_error": "On magnetic metals in our tests, it missed measured formation enthalpies by 0.08 eV per atom and volumes by 2% on average. Its competing phases and elements may have used any of our builds. Put on one zero, their energies agreed within 0.13 meV per atom in nine of ten, but about one magnetic run in fifty ended in another state."}, "notes": ["A learned potential took the relaxation's first steps, and DFT finished it. No distortion of lower symmetry was looked for, except any that an order of spins or orbitals brings, so the crystal may be unstable against one.", "The values with spin–orbit coupling rest on a further run, with no atom moved and the spins started along c. All the others leave it out.", "The hull is built from a list of measured and predicted phases of these elements, in the same method. Most of those were relaxed by a learned potential and then loosely by DFT, which in a few left the potential's cell as it was.", "In our tests the cohesive energies of 22 transition metals missed by 0.4 eV per atom on average, and a compound carries its elements' errors in proportion.", "The states at the Fermi level are averaged over about 0.1 eV.", "A label such as Ni1 counts that element's sites, in the structure's order.", "The formation energy is relative to ferromagnetic fcc Ni, fcc Pt and fcc Cu.", "Our list of phases has no other structure of this formula, so none was compared.", "r²SCAN can give a metal moments that are too large, or that the real one lacks, and can choose the wrong order."], "structure": {"cell": {"a": 3.605, "c": 14.273}, "sites": [["Ni", "1a", 0, 0, 0], ["Ni", "1b", 0, 0, 0.5], ["Ni", "2g", 0, 0, 0.2547], ["Ni", "4i", 0, 0.5, 0.1279], ["Ni", "4i", 0, 0.5, 0.3817], ["Pt", "1c", 0.5, 0.5, 0], ["Pt", "2h", 0.5, 0.5, 0.2552], ["Cu", "1d", 0.5, 0.5, 0.5]], "relaxed_in": "r²SCAN", "before_relaxation": {"source": "a calculated one from the Alexandria database", "space_group": "P4/mmm", "cell": {"a": 3.633, "c": 14.484}, "sites": [["Ni", "1a", 0, 0, 0], ["Ni", "1b", 0, 0, 0.5], ["Ni", "2g", 0, 0, 0.2544], ["Ni", "4i", 0, 0.5, 0.1276], ["Ni", "4i", 0, 0.5, 0.3811], ["Pt", "1c", 0.5, 0.5, 0], ["Pt", "2h", 0.5, 0.5, 0.2546], ["Cu", "1d", 0.5, 0.5, 0.5]]}}, "values": {"formation_energy_eV_per_atom": -0.053, "energy_above_hull_meV_per_atom": 20, "cohesive_energy_eV_per_atom": 4.85, "band_gap_eV": 0.0, "states_at_fermi_level_per_eV_per_atom": 1.1, "unenhanced_sommerfeld_coefficient_mJ_per_K2_per_mol_of_atoms": 2.6, "density_g_per_cm3": 12.11, "volume_Å3_per_atom": 11.59, "magnetic_order": "ferromagnetic", "kind_of_order_is_decided_in_this_method": true, "net_moment_μB_per_formula_unit": 10.2, "formation_energy_with_spin_orbit_eV_per_atom": -0.052, "band_gap_with_spin_orbit_eV": 0.0, "states_at_fermi_level_with_spin_orbit_per_eV_per_atom": 1.12, "dimensions_of_bonding": 3, "is_polar": false, "nearest_neighbours_Å": {"Ni–Cu": 2.47, "Ni–Ni": 2.47, "Ni–Pt": 2.55}, "neighbours": {"Ni1, Ni3 and Ni4": "4 Pt at 2.55 to 2.57 Å and 8 Ni at 2.55 to 2.57 Å [cuboctahedron]", "Ni2": "8 Ni at 2.47 Å and 4 Cu at 2.55 Å [cuboctahedron]", "Ni5": "8 Ni (2 at 2.47, 4 at 2.55 and 2 at 2.56 Å), 2 Cu at 2.47 Å and 2 Pt at 2.55 Å [cuboctahedron]", "Pt1 and Pt2": "12 Ni at 2.55 to 2.57 Å [cuboctahedron]", "Cu": "12 Ni (8 at 2.47 and 4 at 2.55 Å) [cuboctahedron]"}, "shortest_distances_of_other_pairs_Å": {"Pt–Cu": 3.49, "Pt–Pt": 3.61, "Cu–Cu": 3.61}, "lowest_mixture_of_other_formulas": [{"formula": "Ni3Pt", "space_group": "Pm-3m", "share_of_atoms": 0.667, "formation_energy_eV_per_atom": -0.09, "structure_is_from": "the Materials Project"}, {"formula": "Ni", "share_of_atoms": 0.25}, {"formula": "PtCu3", "space_group": "Pm-3m", "share_of_atoms": 0.083, "formation_energy_eV_per_atom": -0.158, "structure_is_from": "the Materials Project"}], "energy_above_that_mixture_meV_per_atom": 20}, "run_times": {"relaxation_and_ground_state": ["The learned potential PET-OMat, first guess at the structure, which DFT may not use (16 atoms): 13 s on 4 vCPUs (Intel Xeon).", "r²SCAN single point, 29 runs (16 atoms): from 30 s (196 k-points, light settings) to 1.9 min (196 k-points, spin-polarised, light settings) on 4 vCPUs (Intel Xeon), summing to 31 min.", "r²SCAN single point, 18 runs (spin-polarised): from 9 s (16 atoms, 196 k-points, light settings) to 3.2 min (32 atoms, 100 k-points, light settings) on 16 vCPUs, summing to 23 min.", "r²SCAN relaxation, 3 runs (spin-polarised): from 38 s (16 atoms, 200 k-points, 4 steps) to 3.3 min (32 atoms, 648 k-points, 4 steps) on 16 vCPUs, summing to 5.0 min.", "r²SCAN single point, 6 runs (32 atoms, 100 k-points, spin-polarised, light settings): 98 s to 38 min each on 16 vCPUs, summing to 91 min.", "r²SCAN single point, 3 runs (32 atoms, spin-polarised, light settings): from 16 min (128 k-points) to 20 min (100 k-points) on 32 vCPUs (Intel Xeon), summing to 55 min.", "r²SCAN single point with band energies (16 atoms, 1,296 k-points, bands at 141 k-points, spin-polarised): 1.8 min on 16 vCPUs (Intel Xeon).", "r²SCAN single point with density of states (16 atoms, 98 k-points, 784-point k-mesh for the density of states, spin-polarised): 31 s on 16 vCPUs (Intel Xeon).", "r²SCAN+SOC single point with density of states (16 atoms, 98 k-points, 784-point k-mesh for the density of states): 60 s on 16 vCPUs (AMD EPYC).", "Together these used 64 vCPU-hours."]}}